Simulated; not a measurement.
{"formula": "Ba7SrTi8O24", "space_group": "I4mm", "property": "Seebeck coefficient against doping and temperature", "of": {"carriers": "electrons"}, "method": {"name": "Boltzmann equation at a constant relaxation time, on r²SCAN's bands with spin–orbit coupling", "program": "The DFT code and BoltzTraP2 26.3.1", "known_error": "In our only tests with gaps over 1 eV in r²SCAN, on three oxides and TiCoSb, whose gaps reach 2.2 eV, it fell short of all 14 measured coefficients, typically by a third. Our checks add no k-points between the lines that a note describes, so a value can occasionally be off by several times what they show, above all where many bands cross near an edge, as in a supercell."}, "notes": ["But for a few atoms, the crystal's cell is nearly 8 copies of a smaller one. The smaller cell's bands and phonon branches are folded into this one's zone, so a gap may be direct, or a state or mode lie at Γ, only by that folding.", "Each mass is that of one parabolic band with as many electrons and the same conductivity or Seebeck coefficient.", "While one sign of carrier conducts, the coefficient depends on how the relaxation time changes with energy, and not on its length. The second set of values has scattering in proportion to the density of states, which in doped crystals missed measurements by more, nearly always falling short, and sometimes had the wrong sign.", "The highest power factor is sought among the dopings of 10¹⁷ to 10²¹ per cm³ that give the coefficient the carriers' own sign, and leave the Fermi level within 0.5 eV of the gap.", "Doping only moves the Fermi level in the static crystal's bands, which is crude at 10²¹ per cm³. Phonon drag and polarons are left out, and whether the crystal can be so doped or so heated isn't calculated.", "The remaining notes are on the crystal's structure and ground state.", "The gap in r²SCAN is typically 20 to 30% too narrow, by our tests."], "caution": "Some of these results are doubtful; see the notes after them.", "structure": {"cell": {"a": 7.928, "c": 16.353}, "sites": [["Ba", "2a", 0, 0, 0], ["Ba", "2a", 0, 0, 0.2486], ["Ba", "2a", 0, 0, 0.4981], ["Ba", "4b", 0, 0.5, 0.2488], ["Ba", "4b", 0, 0.5, 0.499], ["Sr", "2a", 0, 0, 0.7528], ["Ti", "8c", 0.2482, 0.2482, 0.6292], ["Ti", "8c", 0.2489, 0.2489, 0.8774], ["O", "8c", 0.2455, 0.2455, 0.7406], ["O", "8c", 0.2494, 0.2494, 0.9894], ["O", "8d", 0.2466, 0, 0.8671], ["O", "8d", 0.2481, 0, 0.6189], ["O", "8d", 0.251, 0, 0.1201], ["O", "8d", 0.2511, 0, 0.3679]], "relaxed_in": "r²SCAN", "starting_structure": "an ordered model of a disordered alloy, made by putting other elements into a structure from the Materials Project or the Crystallography Open Database and relaxing it with the learned potential PET-OMat"}, "values": {"net_doping_per_cm3": [1e+18, 1e+19, 1e+20, 1e+21], "seebeck_coefficient_microvolt_per_K": {"300 K": [-533, -337, -159, -35], "600 K": [-626, -428, -236, -69], "900 K": [-674, -476, -280, -104]}, "seebeck_coefficient_with_scattering_by_density_of_states_microvolt_per_K": {"300 K": [-476, -280, -110, -28], "600 K": [-576, -379, -192, -46], "900 K": [-629, -431, -238, -61]}, "seebeck_coefficient_by_axis_microvolt_per_K": {"a": {"300 K": [-534, -338, -160, -35], "600 K": [-626, -429, -236, -67], "900 K": [-672, -474, -278, -97]}, "c": {"300 K": [-495, -298, -114, -31], "600 K": [-590, -392, -207, null], "900 K": [-792, -596, -421, null]}}, "conductivity_over_relaxation_time_1e18_per_ohm_m_s": {"300 K": [0.04, 0.39, 3.9, 33], "600 K": [0.037, 0.37, 3.6, 32], "900 K": [0.035, 0.34, 3.4, 29]}, "conductivity_over_relaxation_time_by_axis_1e18_per_ohm_m_s": {"a": {"300 K": [0.058, 0.58, 5.7, 50], "600 K": [0.055, 0.55, 5.4, 47], "900 K": [0.051, 0.51, 5.0, 43]}, "c": {"300 K": [0.0022, 0.022, 0.17, 0.48], "600 K": [0.0014, 0.014, 0.12, 0.96], "900 K": [0.0015, 0.015, 0.15, null]}}, "fermi_level_above_the_conduction_band_bottom_eV": {"300 K": [-0.09, -0.03, 0.05, 0.24], "600 K": [-0.25, -0.12, 0.01, 0.24], "900 K": [-0.42, -0.24, -0.05, 0.22]}, "conductivity_mass_in_electron_masses": {"300 K": [0.71, 0.71, 0.73, 0.85], "600 K": [0.76, 0.76, 0.77, 0.89], "900 K": [0.82, 0.82, 0.83, 0.96]}, "seebeck_mass_in_electron_masses": {"300 K": [1.4, 1.4, 1.4, 1.2], "600 K": [1.4, 1.4, 1.4, 1.2], "900 K": [1.4, 1.4, 1.3, 1.3]}, "highest_power_factor_over_relaxation_time_1e10_W_per_m_K2_s": {"300 K": 10, "600 K": 24, "900 K": 37}, "doping_at_that_power_factor_per_cm3": {"300 K": 2e+20, "600 K": 3e+20, "900 K": 4e+20}, "seebeck_coefficient_at_that_power_factor_microvolt_per_K": {"300 K": -121, "600 K": -155, "900 K": -163}, "gap_of_these_bands_eV": 2.24}, "ground_state": {"method": "r²SCAN", "program": "dft", "energy_above_hull_meV_per_atom": 4, "magnetic_order": "none"}, "notes_on_the_results": {"notes": ["The bands have a gap of 2.24 eV, against a gap of 2.24 eV without spin–orbit coupling.", "Within 0.3 eV of their bottom, the conduction bands have minima at Γ (one valley) and at the zone-boundary point k = (0, 0, 1) (one valley, 0.06 eV higher). Here k is in the reciprocal axes of the conventional cell. Valleys with a barrier of under 15 meV between them count as one. Where two bands cross, the interpolation can make the crossing look like a valley.", "The sums count the calculated bands' states within 1.2 eV of the band edges, with BoltzTraP2's limit on the Fermi function's argument (fd._FD_XMAX) set to 60. For the second set, our script finds the mean squared velocity at each energy in bins of 0.005 meV, on up to eight randomly shifted k-meshes.", "BoltzTraP2 interpolated the bands from 136 k-points that symmetry leaves distinct, and misses further points near the edges by about 1 meV. The crystal's lattice planes lie up to 8.2 Å apart, so each k-point near a band edge was put on a line of 12 across the zone, at right angles to those planes. As a check, the sums were repeated with lines of half as many, and with a Fourier series that is smoother from one line to the next, each time with other random shifts. That changes the given tables of Seebeck coefficients and conductivities by 5% or less, with a coefficient's size taken as at least 86 μV/K and at most 500. Any that it changes by over 5%, or doesn't give, is null, as is an axis's coefficient wherever its conductivity is. So is any mass or power factor that rests on one, or itself changes by over 10%, or whose best doping isn't settled.", "The values without an axis are for grains of all orientations side by side. It can conduct under 5% as well along c as it does at best, so the coefficient there is of little use."]}, "run_times": {"this_property": ["r²SCAN+SOC single point with band energies, 4 runs (40 atoms, 16 k-points): from 52 s (bands at 12 k-points) to 4.9 min (bands at 53 k-points) on 16 vCPUs, summing to 9.5 min.", "BoltzTraP2, band interpolation and Boltzmann transport, 3 runs (40 atoms, 60 bands): from 47 s (100 irreducible k-points) to 61 s (136 irreducible k-points) on 4 vCPUs (Intel Xeon), summing to 2.7 min.", "BoltzTraP2, band interpolation and search for valleys (40 atoms, 60 bands, 89 irreducible k-points): 2 s on 4 vCPUs (AMD EPYC).", "Together these used 2.7 vCPU-hours."]}}